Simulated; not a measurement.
{"series": "abstraction by a radical, as the reaction changes (crystal: diamond; face: (001)-2×1; cover of the other sites: H; other atom's group: H; at a surface C atom)", "what_changes": "the reaction", "about": "These values are gathered from the members' own records, and the series may have further members that aren't given here. A pair of members is compared in the methods that have both. The methods disagree on it if two put it in opposite orders, each by more than any stated margin, and it's otherwise too close to tell if one is within that margin. Signs are counted likewise. A percentage is null where the mean size is within the margin. Agreement between methods doesn't show that they're right.", "quantities": [{"quantity": "the barrier from the lowest earlier minimum on the surface to the saddle, in eV", "methods_and_checks": ["Plane-wave PAW DFT on slabs in the DFT code, with no zero-point terms. A learned potential proposed the structures, r²SCAN+rVV10 converged them, and any other method is a single point on those. This sort of step missed our check against measurements. Against 3 measured activation energies for an H atom to take hydrogen from silicon or diamond, with zero-point terms added and the lowest of our mechanisms for each, r²SCAN+rVV10 was off by 0.15 eV on average (131% of their mean size), and too low in each. Most of that error is diamond's, as silicon has almost no barrier. RPBE has no dispersion term, so can put a state that dispersion binds, as it does a large adsorbed molecule, far too high. The methods' agreement is therefore also counted without it. A value “on a cluster” is a hybrid's on the slab, corrected to the named method on a cluster that is cut from it, and so isn't independent of that hybrid's."], "members": [{"member": "H(g) + CH₃* → CH₂* + H₂(g)", "r²SCAN+rVV10": 0.2, "HSE06-D3(BJ)": 0.29, "rev-vdW-DF2": 0.16, "RPBE": 0.18}, {"member": "H(g) + CH₃* → CH₄(g)", "note": "Its radical was aimed by rule.", "r²SCAN+rVV10": 1.13, "CCSD(T) on a cluster": 1.46, "HSE06-D3(BJ)": 1.32, "rev-vdW-DF2": 1.05, "RPBE": 1.1, "ωB97M-V": 1.46}, {"member": "H(g) + Cl* → HCl(g)", "r²SCAN+rVV10": 0.1, "CCSD(T) on a cluster": 0.29, "HSE06-D3(BJ)": 0.2, "rev-vdW-DF2": 0.07, "RPBE": 0.06, "ωB97M-V": 0.3}, {"member": "H(g) + F* → HF(g)", "note": "Its radical was aimed by rule.", "r²SCAN+rVV10": 0.87, "CCSD(T) on a cluster": 1.28, "HSE06-D3(BJ)": 1.09, "rev-vdW-DF2": 0.72, "RPBE": 0.76, "ωB97M-V": 1.18}, {"member": "H(g) + NH₂* → NH* + H₂(g)", "r²SCAN+rVV10": 0.17, "CCSD(T) on a cluster": 0.48, "HSE06-D3(BJ)": 0.31, "rev-vdW-DF2": 0.1, "RPBE": 0.1, "ωB97M-V": 0.4}, {"member": "H(g) + SiH₂Cl* → SiH₂* + HCl(g)", "note": "Its radical was aimed by rule.", "r²SCAN+rVV10": 0.57, "CCSD(T) on a cluster": 0.83, "HSE06-D3(BJ)": 0.66, "rev-vdW-DF2": 0.42, "RPBE": 0.34, "ωB97M-V": 0.82}, {"member": "H(g) + SiH₃* → SiH₂* + H₂(g)", "note": "A path with no barrier was found."}]}, {"quantity": "the largest rise on the whole way from the reactants to the products, any desorption included, in eV", "methods_and_checks": ["Plane-wave PAW DFT on slabs in the DFT code, with no zero-point terms. A learned potential proposed the structures, r²SCAN+rVV10 converged them, and any other method is a single point on those. This sort of step missed our check against measurements. Against 3 measured activation energies for an H atom to take hydrogen from silicon or diamond, with zero-point terms added and the lowest of our mechanisms for each, r²SCAN+rVV10 was off by 0.15 eV on average (131% of their mean size), and too low in each. Most of that error is diamond's, as silicon has almost no barrier. RPBE has no dispersion term, so can put a state that dispersion binds, as it does a large adsorbed molecule, far too high. The methods' agreement is therefore also counted without it. A value “on a cluster” is a hybrid's on the slab, corrected to the named method on a cluster that is cut from it, and so isn't independent of that hybrid's."], "members": [{"member": "H(g) + CH₃* → CH₂* + H₂(g)", "r²SCAN+rVV10": 0.2, "CCSD(T) on a cluster": 0.45, "HSE06-D3(BJ)": 0.29, "rev-vdW-DF2": 0.16, "RPBE": 0.26, "ωB97M-V": 0.42}, {"member": "H(g) + CH₃* → CH₄(g)", "note": "Its radical was aimed by rule.", "r²SCAN+rVV10": 1.13, "CCSD(T) on a cluster": 1.46, "HSE06-D3(BJ)": 1.32, "rev-vdW-DF2": 1.05, "RPBE": 1.15, "ωB97M-V": 1.49}, {"member": "H(g) + Cl* → HCl(g)", "r²SCAN+rVV10": 0.18, "CCSD(T) on a cluster": 0.3, "HSE06-D3(BJ)": 0.2, "rev-vdW-DF2": 0.18, "RPBE": 0.14, "ωB97M-V": 0.34}, {"member": "H(g) + F* → HF(g)", "note": "Its radical was aimed by rule.", "r²SCAN+rVV10": 0.87, "CCSD(T) on a cluster": 1.28, "HSE06-D3(BJ)": 1.09, "rev-vdW-DF2": 0.72, "RPBE": 0.83, "ωB97M-V": 1.22}, {"member": "H(g) + NH₂* → NH* + H₂(g)", "r²SCAN+rVV10": 0.17, "CCSD(T) on a cluster": 0.49, "HSE06-D3(BJ)": 0.31, "rev-vdW-DF2": 0.1, "RPBE": 0.17, "ωB97M-V": 0.45}, {"member": "H(g) + SiH₂Cl* → SiH₂* + HCl(g)", "note": "Its radical was aimed by rule.", "r²SCAN+rVV10": 0.57, "CCSD(T) on a cluster": 0.85, "HSE06-D3(BJ)": 0.66, "rev-vdW-DF2": 0.42, "RPBE": 0.43, "ωB97M-V": 0.86}, {"member": "H(g) + SiH₃* → SiH₂* + H₂(g)", "note": "No saddle was found.", "r²SCAN+rVV10": 0.04, "CCSD(T) on a cluster": 0.06, "HSE06-D3(BJ)": 0.07, "rev-vdW-DF2": 0.05, "RPBE": 0.06, "ωB97M-V": 0.06}], "agreement": {"margin": 0.03, "all methods but CCSD(T) on a cluster and RPBE": {"on_each_member's_sign": {"agree": 7, "disagree": 0}, "on_each_pair's_order": {"agree": 18, "disagree": 1, "too_close_to_tell": 2}}, "all methods": {"on_each_member's_sign": {"agree": 7, "disagree": 0}, "on_each_pair's_order": {"agree": 18, "disagree": 2, "too_close_to_tell": 1}}, "HSE06-D3(BJ) against r²SCAN+rVV10": {"on_each_member's_sign": {"agree": 7, "disagree": 0}, "on_each_pair's_order": {"agree": 18, "disagree": 0, "too_close_to_tell": 3}, "mean_difference": 0.111, "mean_absolute_difference_as_percent_of_the_mean_size": 24.7, "mean_absolute_difference_in_changes_between_members_as_percent_of_their_mean_size": 19.2}, "rev-vdW-DF2 against r²SCAN+rVV10": {"on_each_member's_sign": {"agree": 7, "disagree": 0}, "on_each_pair's_order": {"agree": 18, "disagree": 0, "too_close_to_tell": 3}, "mean_difference": -0.0686, "mean_absolute_difference_as_percent_of_the_mean_size": 15.8, "mean_absolute_difference_in_changes_between_members_as_percent_of_their_mean_size": 16.2}, "ωB97M-V against r²SCAN+rVV10": {"on_each_member's_sign": {"agree": 7, "disagree": 0}, "on_each_pair's_order": {"agree": 18, "disagree": 0, "too_close_to_tell": 3}, "mean_difference": 0.24, "mean_absolute_difference_as_percent_of_the_mean_size": 53.2, "mean_absolute_difference_in_changes_between_members_as_percent_of_their_mean_size": 29.1}, "CCSD(T) on a cluster against r²SCAN+rVV10": {"on_each_member's_sign": {"agree": 7, "disagree": 0}, "on_each_pair's_order": {"agree": 18, "disagree": 0, "too_close_to_tell": 3}, "mean_difference": 0.247, "mean_absolute_difference_as_percent_of_the_mean_size": 54.7, "mean_absolute_difference_in_changes_between_members_as_percent_of_their_mean_size": 32.8}, "RPBE against r²SCAN+rVV10": {"on_each_member's_sign": {"agree": 7, "disagree": 0}, "on_each_pair's_order": {"agree": 18, "disagree": 0, "too_close_to_tell": 3}, "mean_difference": -0.0171, "mean_absolute_difference_as_percent_of_the_mean_size": 10.1, "mean_absolute_difference_in_changes_between_members_as_percent_of_their_mean_size": 15.4}}}, {"quantity": "the saddle's energy from the gas, in eV", "methods_and_checks": ["Plane-wave PAW DFT on slabs in the DFT code, with no zero-point terms. A learned potential proposed the structures, r²SCAN+rVV10 converged them, and any other method is a single point on those. This sort of step missed our check against measurements. Against 3 measured activation energies for an H atom to take hydrogen from silicon or diamond, with zero-point terms added and the lowest of our mechanisms for each, r²SCAN+rVV10 was off by 0.15 eV on average (131% of their mean size), and too low in each. Most of that error is diamond's, as silicon has almost no barrier. RPBE has no dispersion term, so can put a state that dispersion binds, as it does a large adsorbed molecule, far too high. The methods' agreement is therefore also counted without it. A value “on a cluster” is a hybrid's on the slab, corrected to the named method on a cluster that is cut from it, and so isn't independent of that hybrid's."], "members": [{"member": "H(g) + CH₃* → CH₂* + H₂(g)", "r²SCAN+rVV10": 0.11, "CCSD(T) on a cluster": 0.45, "HSE06-D3(BJ)": 0.29, "rev-vdW-DF2": 0.05, "RPBE": 0.26, "ωB97M-V": 0.42}, {"member": "H(g) + CH₃* → CH₄(g)", "note": "Its radical was aimed by rule.", "r²SCAN+rVV10": 1.1, "CCSD(T) on a cluster": 1.45, "HSE06-D3(BJ)": 1.32, "rev-vdW-DF2": 1.02, "RPBE": 1.15, "ωB97M-V": 1.49}, {"member": "H(g) + Cl* → HCl(g)", "r²SCAN+rVV10": 0.01, "CCSD(T) on a cluster": 0.3, "HSE06-D3(BJ)": 0.18, "rev-vdW-DF2": -0.02, "RPBE": 0.14, "ωB97M-V": 0.34}, {"member": "H(g) + F* → HF(g)", "note": "Its radical was aimed by rule.", "r²SCAN+rVV10": 0.8, "CCSD(T) on a cluster": 1.28, "HSE06-D3(BJ)": 1.07, "rev-vdW-DF2": 0.65, "RPBE": 0.83, "ωB97M-V": 1.22}, {"member": "H(g) + NH₂* → NH* + H₂(g)", "r²SCAN+rVV10": 0.07, "CCSD(T) on a cluster": 0.49, "HSE06-D3(BJ)": 0.29, "rev-vdW-DF2": -0.04, "RPBE": 0.17, "ωB97M-V": 0.45}, {"member": "H(g) + SiH₂Cl* → SiH₂* + HCl(g)", "note": "Its radical was aimed by rule.", "r²SCAN+rVV10": 0.48, "CCSD(T) on a cluster": 0.85, "HSE06-D3(BJ)": 0.63, "rev-vdW-DF2": 0.32, "RPBE": 0.43, "ωB97M-V": 0.86}, {"member": "H(g) + SiH₃* → SiH₂* + H₂(g)", "note": "A path with no barrier was found."}], "agreement": {"margin": 0.03, "all methods but CCSD(T) on a cluster and RPBE": {"on_each_member's_sign": {"agree": 4, "disagree": 1, "too_close_to_tell": 1}, "on_each_pair's_order": {"agree": 13, "disagree": 0, "too_close_to_tell": 2}}, "all methods": {"on_each_member's_sign": {"agree": 4, "disagree": 1, "too_close_to_tell": 1}, "on_each_pair's_order": {"agree": 13, "disagree": 1, "too_close_to_tell": 1}}, "HSE06-D3(BJ) against r²SCAN+rVV10": {"on_each_member's_sign": {"agree": 5, "disagree": 0, "too_close_to_tell": 1}, "on_each_pair's_order": {"agree": 14, "disagree": 0, "too_close_to_tell": 1}, "mean_difference": 0.202, "mean_absolute_difference_as_percent_of_the_mean_size": 47.1, "mean_absolute_difference_in_changes_between_members_as_percent_of_their_mean_size": 9.9}, "rev-vdW-DF2 against r²SCAN+rVV10": {"on_each_member's_sign": {"agree": 4, "disagree": 1, "too_close_to_tell": 1}, "on_each_pair's_order": {"agree": 14, "disagree": 0, "too_close_to_tell": 1}, "mean_difference": -0.0983, "mean_absolute_difference_as_percent_of_the_mean_size": 23.0, "mean_absolute_difference_in_changes_between_members_as_percent_of_their_mean_size": 11.9}, "ωB97M-V against r²SCAN+rVV10": {"on_each_member's_sign": {"agree": 5, "disagree": 0, "too_close_to_tell": 1}, "on_each_pair's_order": {"agree": 14, "disagree": 0, "too_close_to_tell": 1}, "mean_difference": 0.368, "mean_absolute_difference_as_percent_of_the_mean_size": 86.0, "mean_absolute_difference_in_changes_between_members_as_percent_of_their_mean_size": 9.1}, "CCSD(T) on a cluster against r²SCAN+rVV10": {"on_each_member's_sign": {"agree": 5, "disagree": 0, "too_close_to_tell": 1}, "on_each_pair's_order": {"agree": 14, "disagree": 1}, "mean_difference": 0.375, "mean_absolute_difference_as_percent_of_the_mean_size": 87.5, "mean_absolute_difference_in_changes_between_members_as_percent_of_their_mean_size": 15.1}, "RPBE against r²SCAN+rVV10": {"on_each_member's_sign": {"agree": 5, "disagree": 0, "too_close_to_tell": 1}, "on_each_pair's_order": {"agree": 14, "disagree": 0, "too_close_to_tell": 1}, "mean_difference": 0.0683, "mean_absolute_difference_as_percent_of_the_mean_size": 19.8, "mean_absolute_difference_in_changes_between_members_as_percent_of_their_mean_size": 16.9}}}, {"quantity": "the adsorption energy, in eV", "methods_and_checks": ["Plane-wave PAW DFT on slabs in the DFT code, with no zero-point terms. A learned potential proposed the structures, r²SCAN+rVV10 converged them, and any other method is a single point on those. This sort of step missed our check against measurements. Against 3 measured activation energies for an H atom to take hydrogen from silicon or diamond, with zero-point terms added and the lowest of our mechanisms for each, r²SCAN+rVV10 was off by 0.15 eV on average (131% of their mean size), and too low in each. Most of that error is diamond's, as silicon has almost no barrier. RPBE has no dispersion term, so can put a state that dispersion binds, as it does a large adsorbed molecule, far too high. The methods' agreement is therefore also counted without it. A value “on a cluster” is a hybrid's on the slab, corrected to the named method on a cluster that is cut from it, and so isn't independent of that hybrid's."], "members": [{"member": "H(g) + CH₃* → CH₂* + H₂(g)", "r²SCAN+rVV10": -0.09, "CCSD(T) on a cluster": 0.06, "HSE06-D3(BJ)": 0.0, "rev-vdW-DF2": -0.11, "RPBE": 0.08, "ωB97M-V": 0.07}, {"member": "H(g) + CH₃* → CH₄(g)", "note": "Its radical was aimed by rule.", "r²SCAN+rVV10": -0.03, "CCSD(T) on a cluster": -0.01, "HSE06-D3(BJ)": 0.0, "rev-vdW-DF2": -0.03, "RPBE": 0.04, "ωB97M-V": 0.04}, {"member": "H(g) + Cl* → HCl(g)", "r²SCAN+rVV10": -0.09, "CCSD(T) on a cluster": 0.01, "HSE06-D3(BJ)": -0.02, "rev-vdW-DF2": -0.09, "RPBE": 0.08, "ωB97M-V": 0.04}, {"member": "H(g) + F* → HF(g)", "note": "Its radical was aimed by rule.", "r²SCAN+rVV10": -0.07, "CCSD(T) on a cluster": 0.01, "HSE06-D3(BJ)": -0.02, "rev-vdW-DF2": -0.07, "RPBE": 0.07, "ωB97M-V": 0.04}, {"member": "H(g) + NH₂* → NH* + H₂(g)", "r²SCAN+rVV10": -0.11, "CCSD(T) on a cluster": 0.01, "HSE06-D3(BJ)": -0.01, "rev-vdW-DF2": -0.13, "RPBE": 0.07, "ωB97M-V": 0.05}, {"member": "H(g) + SiH₂Cl* → SiH₂* + HCl(g)", "note": "Its radical was aimed by rule.", "r²SCAN+rVV10": -0.1, "CCSD(T) on a cluster": 0.01, "HSE06-D3(BJ)": -0.03, "rev-vdW-DF2": -0.1, "RPBE": 0.09, "ωB97M-V": 0.04}, {"member": "H(g) + SiH₃* → SiH₂* + H₂(g)", "r²SCAN+rVV10": -0.06, "CCSD(T) on a cluster": 0.02, "HSE06-D3(BJ)": 0.0, "rev-vdW-DF2": -0.06, "RPBE": 0.06, "ωB97M-V": 0.06}], "agreement": {"margin": 0.03, "all methods but CCSD(T) on a cluster and RPBE": {"on_each_member's_sign": {"agree": 0, "disagree": 6, "too_close_to_tell": 1}, "on_each_pair's_order": {"agree": 0, "disagree": 0, "too_close_to_tell": 21}}, "all methods": {"on_each_member's_sign": {"agree": 0, "disagree": 6, "too_close_to_tell": 1}, "on_each_pair's_order": {"agree": 0, "disagree": 5, "too_close_to_tell": 16}}, "HSE06-D3(BJ) against r²SCAN+rVV10": {"on_each_member's_sign": {"agree": 0, "disagree": 0, "too_close_to_tell": 7}, "on_each_pair's_order": {"agree": 0, "disagree": 0, "too_close_to_tell": 21}, "mean_difference": 0.0671, "mean_absolute_difference_as_percent_of_the_mean_size": 85.5, "mean_absolute_difference_in_changes_between_members_as_percent_of_their_mean_size": 88.2}, "rev-vdW-DF2 against r²SCAN+rVV10": {"on_each_member's_sign": {"agree": 6, "disagree": 0, "too_close_to_tell": 1}, "on_each_pair's_order": {"agree": 8, "disagree": 0, "too_close_to_tell": 13}, "mean_difference": -0.00571, "mean_absolute_difference_as_percent_of_the_mean_size": 7.3, "mean_absolute_difference_in_changes_between_members_as_percent_of_their_mean_size": 29.4}, "ωB97M-V against r²SCAN+rVV10": {"on_each_member's_sign": {"agree": 0, "disagree": 6, "too_close_to_tell": 1}, "on_each_pair's_order": {"agree": 0, "disagree": 0, "too_close_to_tell": 21}, "mean_difference": 0.127, "mean_absolute_difference_as_percent_of_the_mean_size": 161.8, "mean_absolute_difference_in_changes_between_members_as_percent_of_their_mean_size": 114.7}, "CCSD(T) on a cluster against r²SCAN+rVV10": {"on_each_member's_sign": {"agree": 0, "disagree": 1, "too_close_to_tell": 6}, "on_each_pair's_order": {"agree": 0, "disagree": 1, "too_close_to_tell": 20}, "mean_difference": 0.0943, "mean_absolute_difference_as_percent_of_the_mean_size": 120.0, "mean_absolute_difference_in_changes_between_members_as_percent_of_their_mean_size": 147.1}, "RPBE against r²SCAN+rVV10": {"on_each_member's_sign": {"agree": 0, "disagree": 6, "too_close_to_tell": 1}, "on_each_pair's_order": {"agree": 0, "disagree": 3, "too_close_to_tell": 18}, "mean_difference": 0.149, "mean_absolute_difference_as_percent_of_the_mean_size": 189.1, "mean_absolute_difference_in_changes_between_members_as_percent_of_their_mean_size": 150.0}}}, {"quantity": "the reaction energy, in eV"}]}